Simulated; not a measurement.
{"formula": "Ca2CrNbO6", "space_group": "Fm-3m", "property": "refractive index and optical absorption", "method": {"name": "r²SCAN+U by independent particles, moved to HSE06's gap, without excitons, local fields, phonons or spin–orbit coupling", "program": "dft", "known_error": "We have no test on magnets, and in our tests on 54 other crystals with direct gaps over 1.2 eV, it missed the refractive index measured below the gap by 3% on average."}, "notes": ["In a magnet one shift for all transitions is crude, and those within an ion's own shell, which colour many such crystals, are missing. Its magnetic order, with its orbitals, has less symmetry than the given structure, and so adds to any difference between polarisations. Domains, or warmth, would average that part out.", "The onsets share the error of HSE06's gap. In our tests on 44 magnetic insulators of 3d metals, HSE06 missed the measured gap, mostly an edge of absorption, by 0.7 eV on average, and was usually too wide.", "The remaining notes are on the crystal's structure and ground state.", "In our tests on oxides, the gap in r²SCAN with a U missed measured ones by 0.5 eV on average, and was about as often too wide as too narrow.", "r²SCAN+U can choose the wrong magnetic order, or give one to a crystal that really has none."], "caution": "Some of these results are doubtful; see the notes after them.", "structure": {"cell": {"a": 7.784}, "sites": [["Ca", "8c", 0.25, 0.25, 0.25], ["Cr", "4a", 0, 0, 0], ["Nb", "4b", 0.5, 0.5, 0.5], ["O", "24e", 0.2486, 0, 0]], "relaxed_in": "r²SCAN+U (U = 1 eV on Cr)", "starting_structure": "a calculated one from the Alexandria database"}, "values": {"refractive_index_at_long_wavelengths": 2.17, "electronic_permittivity": 4.72, "refractive_index_at_589_nm": 2.24, "abbe_number": 22, "onset_of_direct_absorption_at_1_per_μm_eV": 4.24, "onset_above_band_gap_eV": 1.15, "onset_of_direct_absorption_at_10_per_μm_eV": 4.34, "direct_absorption_at_589_nm_per_μm": 0, "efficiency_of_an_ideal_solar_cell_0.5_μm_thick_by_direct_absorption_percent": 0.1}, "ground_state": {"method": "r²SCAN+U", "program": "dft", "energy_above_hull_meV_per_atom": 82, "magnetic_order": "antiferromagnetic"}, "notes_on_the_results": {"notes": ["Every transition is moved up by 1.15 eV, which makes the least direct gap 3.47 eV, as in HSE06. The band gap in HSE06 is 3.09 eV, and without phonons nothing is absorbed between the two.", "The transition across r²SCAN+U's least direct gap is weak: its Kane energy 2|p|²/m is 0.03 eV, as a mean over polarisations. That is summed over the 2 transitions within about 0.03 eV of the lowest. The first transition at that point whose mean Kane energy is 1 eV or more lies 0.97 eV higher.", "Direct absorption that is under 1 per μm, but can still matter in a thick piece, begins at the least direct gap of 3.47 eV.", "The polarisations' onsets lie close together: their spread, from where one reaches 1 per μm to where all do, is 0.07 eV.", "Up to 10 eV, the mean ε₂, smoothed by 0.1 eV, has peaks of 6.0 at 4.5 eV, 8.7 at 6.6 eV, 7.2 at 7.3 eV and 6.2 at 8.7 eV.", "Sunlight (AM1.5G) offers 1.4 mA/cm² above the band gap of 3.09 eV, of which a film 500 nm thick on a mirror, with no reflection at its front, absorbs 0.0 by direct transitions. With only the radiative loss of a perfect absorber with that gap, a film's efficiency would be 0.1%. With so indirect a gap a real film also absorbs with a phonon's help, as silicon does, and could be far more efficient.", "The order of its spins splits polarisations that the given structure makes alike, so the spread of the onsets is unsure, and the birefringence may owe something to that order.", "The remaining notes are on the crystal's structure and ground state.", "The crystal lies 82 meV per atom above another structure of this formula, one from our own calculations in space group P2_1/c."]}, "run_times": {"this_property": ["HSE06 single point with band energies (20 atoms, 32 k-points, bands at 1 k-point, spin-polarised): 24 s on 16 vCPUs (Intel Xeon).", "r²SCAN+U single point with independent-particle optics (20 atoms, 150 k-points, 75-point k-mesh for the optics, 177 bands, k·p interpolation between the k-points, spin-polarised): 84 s on 4 vCPUs (AMD EPYC).", "r²SCAN+U single point with independent-particle optics (20 atoms, 150 k-points, 1 k-point for the optics, 68 empty bands, spin-polarised): 38 s on 16 vCPUs (Intel Xeon).", "Together these used 22 vCPU-minutes."]}}